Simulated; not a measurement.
{"formula": "Sc3Pd2Ag3", "space_group": "P-62m", "property": "orbital make-up of the electronic states", "method": {"name": "r²SCAN, with Löwdin's projections of the states", "program": "our DFT code", "known_error": "In our tests on 61 crystals, our DFT code and VASP agreed within 0.05 eV on a centre and 1 point on a share nine times in ten, but another choice of orbitals often changes a share by 10 to 60% of itself, and typically moves a centre by 0.1 eV, or by 0.3 for an early metal's d and 0.7 for a metal's p."}, "notes": ["Our DFT code projects the states on free atoms' orbitals, made orthogonal by Löwdin's method, and our own script averages over energy, so counts and shares are approximate.", "A shell's centre is the mean energy of the middle 80% of its filled states, over all its element's atoms, and its marks are the means around their 10% and 90% points. Its count includes its share of the bonds, so a formally empty shell has one too.", "Energies are from the Fermi level, and states are counted down to −12 eV, or −17 for Sc 3d. A shell may have gaps between its marks, so its centre is a mean and needn't be a level. Weight in a distant band can pull a mark far out, and the centre too.", "Densities of states are of both spins, and are converged to about 5%, except beside narrow peaks and in dips. Those at the Fermi level are averaged over about 0.1 eV, so beside a steep edge they take in its tail.", "The rest of the states lies in shells that aren't named, such as most elements' outer s, or in no orbital, as between the atoms. Most metals' empty p shells aren't projected on, so their neighbours' counts and shares take in part of that weight.", "The d shell of Sc is wide enough to take in part of the neighbours' states, so its weight in the filled states and at the Fermi level can be too high."], "structure": {"cell": {"a": 7.266, "c": 3.282}, "sites": [["Sc", "3f", 0.4141, 0, 0], ["Pd", "2d", "1/3", "2/3", 0.5], ["Ag", "3g", 0.773, 0, 0.5]], "relaxed_in": "r²SCAN", "starting_structure": "a calculated one from the Alexandria database"}, "values": {"filled_shells": {"Sc 3d": {"electrons_per_atom": 1.8, "centre_eV": -2.21, "lower_mark_eV": -5.1, "upper_mark_eV": -0.2}, "Pd 4d": {"electrons_per_atom": 9.3, "centre_eV": -3.71, "lower_mark_eV": -5.0, "upper_mark_eV": -2.8}, "Ag 4d": {"electrons_per_atom": 9.8, "centre_eV": -5.02, "lower_mark_eV": -5.8, "upper_mark_eV": -3.7}}, "states_at_the_fermi_level_per_eV_per_atom": 0.74, "mean_states_per_eV_per_atom_in_ranges_from_the_fermi_level": {"−1.5 to 0 eV": 0.43, "−0.3 to 0 eV": 0.61, "0 to 0.3 eV": 0.6, "0 to 1.5 eV": 0.91}, "shares_at_the_fermi_level_percent": {"Sc 3d": 60, "Pd 4d": 3, "Ag 4d": 2, "the rest": 34}, "states_at_the_fermi_level_per_eV_per_atom_of_its_element": {"Sc 3d": 1.18, "Pd 4d": 0.1, "Ag 4d": 0.049}}, "ground_state": {"method": "r²SCAN", "program": "our DFT code", "energy_above_hull_meV_per_atom": 29, "magnetic_order": "none"}, "notes_on_the_results": {"notes": ["Within 1.5 eV of the Fermi level the density of states, per eV and atom and averaged over about 0.1 eV, is highest (1.90) at +1.40 eV. Within 1.5 eV of the Fermi level it is lowest (0.36) at −0.90 eV."]}, "run_times": {"this_property": ["Our DFT code, r²SCAN single point with density of states (8 atoms, 396 k-points, 2,420-point k-mesh for the density of states): 67 s on 4 vCPUs (AMD EPYC)."]}}